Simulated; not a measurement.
{"formula": "ZrCoGe", "space_group": "Pnma", "property": "Bader charges", "method": {"name": "r²SCAN, with Bader's analysis of the density", "program": "our DFT code", "known_error": "In our tests on over 100 crystals, our DFT code's and VASP's mean charges of an element differed by 0.01 e in the median, and by about 0.3 e at most, in perchlorates, where our DFT code's match a calculation with all the electrons."}, "notes": ["A Bader charge is not an oxidation state: in a salt it's usually smaller, and in an alloy it also counts how the atoms share the space.", "Our own script averages the atoms' charges, and gives any maximum of the density on a bond between two like atoms of a non-metal or metalloid to those atoms.", "Electrons between the atoms, as in an electride, count as an atom's unless the density has a maximum there.", "The remaining notes are on the crystal's structure and ground state.", "r²SCAN can give a metal moments that are too large, or that the real one lacks, and can choose the wrong order."], "caution": "The crystal's structure or ground state is in some doubt; see the notes after the results.", "structure": {"cell": {"a": 6.541, "b": 4.031, "c": 7.104}, "sites": [["Zr", "4c", 0.0017, 0.25, 0.2062], ["Co", "4c", 0.3511, 0.25, 0.9308], ["Ge", "4c", 0.2229, 0.25, 0.6004]], "relaxed_in": "r²SCAN", "starting_structure": "a calculated one from the Materials Project"}, "values": {"mean_charges_e": {"Zr": 1.53, "Co": -0.51, "Ge": -1.02}, "mean_basin_volumes_Å3": {"Zr": 14.1, "Co": 14.0, "Ge": 18.7}}, "ground_state": {"method": "r²SCAN", "program": "our DFT code", "energy_above_hull_meV_per_atom": 0, "magnetic_order": "antiferromagnetic"}, "notes_on_the_results": {"notes": ["The remaining notes are on the crystal's structure and ground state.", "Learned potentials relaxed some other structures of this formula and put them higher, and DFT didn't calculate them, so one may still be lower."]}, "run_times": {"this_property": ["Our DFT code, r²SCAN single point with Bader charges (12 atoms, 450 k-points, spin-polarised): 80 s on 16 vCPUs (AMD EPYC)."]}}